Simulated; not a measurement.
{"formula": "RhZn13", "space_group": "C2/m", "property": "vacancy", "of": {"defect": "Zn vacancy", "site": ["Zn", "4i", 0.388, 0, 0.5697], "charge": 0}, "method": {"name": "r²SCAN supercell, relaxed in a fixed cell", "program": "dft", "known_error": "In 25 pure metals the vacancy's energy was 0.3 eV from the measured one on average and up to 1.1 eV off; no alloy or metallic compound was checked, and of magnetic compounds only two oxides, whose O vacancies were 0.3 and 0.9 eV too high."}, "notes": ["It is in a supercell of 84 atoms that repeats every 10.2 Å.", "In the compound the chemical potential of Zn is at most its element's, and wherever it is lower, the vacancy costs less by as much.", "An element's sites are numbered in the order in which the structure lists them."], "structure": {"cell": {"a": 10.762, "b": 7.434, "c": 5.082, "beta": 101.08}, "sites": [["Rh", "2a", 0, 0, 0], ["Zn", "2c", 0, 0, 0.5], ["Zn", "4i", 0.2229, 0, 0.8637], ["Zn", "4i", 0.388, 0, 0.5697], ["Zn", "8j", 0.0799, 0.3042, 0.8237], ["Zn", "8j", 0.1798, 0.1815, 0.3022]], "relaxed_in": "r²SCAN", "starting_structure": "a calculated one from the Materials Project"}, "values": {"formation_energy_with_its_atom_put_in_its_element_eV": 0.34, "the_same_with_no_atom_moved_eV": 0.67, "element_as": "hcp Zn (space group P6_3/mmc)", "change_of_net_moment_muB": 0.0}, "ground_state": {"method": "r²SCAN", "program": "dft", "energy_above_hull_meV_per_atom": 0, "magnetic_order": "none"}, "notes_on_the_results": {"notes": ["Of the sites that DFT relaxed, the cheapest is Zn3.", "Relaxing moves the nearest atoms: 10 Zn by between 0.26 Å inwards and 0.02 Å outwards.", "A learned potential (PET-OMat) gave DFT its first guesses, and found no other low minimum by pushing the atoms around this vacancy. Also relaxed: Zn4, 0.04 eV higher (its largest move is Zn's 0.45 Å and its shortest new contact is Zn–Zn at 2.89 Å); Zn2, 0.09 eV higher (its largest move is Zn's 0.26 Å); Zn5, 0.14 eV higher (its largest move is Zn's 0.39 Å and its shortest new contact is Zn–Zn at 2.85 Å); Zn1, 0.37 eV higher. Part of that comparison is only on the relaxation's coarser k-points."]}, "run_times": {"this_property": ["The learned potential PET-OMat, relaxations of a supercell with a vacancy (83 atoms, 5 defect positions): 99 s on 16 vCPUs (AMD EPYC).", "r²SCAN relaxation in a fixed cell, 8 runs (16 k-points): from 48 s (83 atoms, 4 steps) to 2.9 min (83 atoms, 7 steps) on 16 vCPUs (AMD EPYC), summing to 15 min.", "r²SCAN single point, 25 runs: from 27 s (83 atoms, 16 k-points) to 7.5 min (83 atoms, 135 k-points) on 16 vCPUs (AMD EPYC), summing to 65 min.", "r²SCAN single point (14 atoms, 96 k-points): 15 s on 4 vCPUs (AMD EPYC).", "Together these used 22 vCPU-hours.", "Its runs, timed or not, include those on the perfect crystal, but not any shared ones behind its element's energy."]}}